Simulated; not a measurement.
{"formula": "Cr4GaGeN2", "space_group": "P-6m2", "property": "plasma frequency and Fermi velocity", "method": {"name": "r²SCAN", "program": "The DFT code and BoltzTraP2 26.3.1", "known_error": "In our tests on 28 metals, its plasma frequencies missed the measured ones by 13% in the median and were mostly too high, most of all in the magnets Fe and FeSn, at 1.7 and 2.6 times the measured."}, "notes": ["BoltzTraP2 interpolated the bands from 207 irreducible k-points. The sums over the Fermi surface are at 300 K, without spin–orbit coupling, averaged over magnetic domains. The plasma frequency is Drude's, unscreened. All electrons are taken to have one mean free path λ, which isn't calculated. Correlations that make electrons heavier are left out.", "These are the figures of the magnetic order that is given, and can change much with that order.", "The remaining notes are on the crystal's structure and ground state.", "r²SCAN can give a metal moments that are too large, or that the real one lacks, and can choose the wrong order."], "caution": "The crystal's structure or ground state is in some doubt; see the notes after the results.", "values": {"plasma_frequency_eV": 1.98, "rms_fermi_velocity_1e5_m_per_s": 1.83, "resistivity_times_mean_free_path_1e-16_ohm_m2": 25.0, "lowest_plasma_frequency_eV": 1.25, "highest_plasma_frequency_eV": 2.26, "resistivity_times_mean_free_path_along_best_axis_1e-16_ohm_m2": 19.3, "resistivity_times_mean_free_path_along_worst_axis_1e-16_ohm_m2": 60.4}, "structure": {"cell": {"a": 2.921, "c": 12.69}, "sites": [["Cr", "2g", 0, 0, 0.3451], ["Cr", "2h", "1/3", "2/3", 0.1633], ["Ga", "1a", 0, 0, 0], ["Ge", "1d", "1/3", "2/3", 0.5], ["N", "2i", "2/3", "1/3", 0.2503]], "relaxed_in": "r²SCAN", "starting_structure": "a calculated one, made by putting other elements into a structure from the Materials Project or the Crystallography Open Database and relaxing it with the learned potential PET-OMat"}, "ground_state": {"method": "r²SCAN", "program": "dft", "energy_above_hull_meV_per_atom": 65, "magnetic_order": "antiferromagnetic"}, "notes_on_the_results": {"notes": ["The plasma frequency is 2.26 eV in the ab plane and 1.25 along c, with a root mean square of 1.98. On their own k-mesh, these sums have 0.52 states per eV and atom at the Fermi level.", "The resistivity times λ is 19.3 × 10⁻¹⁶ Ω m² in the ab plane and 60.4 along c, with a harmonic mean of 25.0.", "The remaining notes are on the crystal's structure and ground state.", "In its magnetic order, a distortion strains the crystal by up to 2.7% and shifts atoms by up to 0.09 Å, which is averaged out in the structure that is given."]}, "run_times": {"this_property": ["r²SCAN single point with band energies, 3 runs (16 atoms, 468 k-points, spin-polarised): from 39 s (bands at 84 k-points) to 74 s (bands at 320 k-points) on 16 vCPUs (AMD EPYC), summing to 2.8 min.", "BoltzTraP2, band interpolation and Boltzmann transport, 2 runs (16 atoms): 4 s (12 bands, 84 irreducible k-points) and 4 s (14 bands, 207 irreducible k-points) on 4 vCPUs (AMD EPYC).", "Together these used 46 vCPU-minutes."]}}